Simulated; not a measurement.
{"formula": "C8H10Cl2N6Zn", "space_group": "C2/c", "property": "relaxed structure and formation energy", "method": {"name": "r²SCAN+rVV10", "program": "dft", "known_error": "On molecular and organic crystals with hydrogen in our tests, none with a Hubbard U, it put 14 formation energies 0.1 eV per atom below their measured enthalpies, and made volumes 5% too small, on average. Its competing phases and elements may have used any of our builds. Put on one zero, their energies agreed within 0.13 meV per atom in nine of ten, but about one magnetic run in fifty ended in another state."}, "notes": ["The hull is built from a list of measured and predicted phases of these elements, in the same method. Most of those were relaxed by a learned potential and then loosely by DFT, which in a few left the potential's cell as it was.", "The formation energy leaves out zero-point energy, which matters with so much hydrogen, and in our tests those of compounds rich in N–H bonds lay 0.06 to 0.19 eV per atom below their measured enthalpies.", "The cohesive energy is relative to free atoms, and not to free molecules.", "An organic compound can lie far above the hull and still keep, since its bonds change only over high barriers.", "The groups are judged by their atoms' distances, and leave out bonds to metals.", "A label such as C1 counts that element's sites, in the structure's order.", "The formation energy is relative to hcp Zn, graphite, N₂ molecules, H₂ molecules and Cl₂ molecules.", "Our list of phases has no other structure of this formula, so none was compared.", "In a crystal of molecules, the gap in r²SCAN+rVV10 was typically 35 to 45% narrower than by G₀W₀ in our tests."], "structure": {"cell": {"a": 17.045, "b": 6.163, "c": 11.306, "beta": 98.39}, "sites": [["Zn", "4e", 0, 0.045, 0.25], ["C", "8f", 0.0798, 0.4261, 0.3738], ["C", "8f", 0.1453, 0.444, 0.9236], ["C", "8f", 0.1656, 0.1803, 0.3084], ["C", "8f", 0.2285, 0.3085, 0.3563], ["N", "8f", 0.091, 0.2429, 0.3179], ["N", "8f", 0.1347, 0.2619, 0.9841], ["N", "8f", 0.2197, 0.495, 0.4128], ["H", "8f", 0.0196, 0.4755, 0.3805], ["H", "8f", 0.0796, 0.2019, 0.9849], ["H", "8f", 0.1826, 0.1697, 0.0178], ["H", "8f", 0.1728, 0.0299, 0.2625], ["H", "8f", 0.2111, 0.2412, 0.6501], ["Cl", "8f", 0.0562, 0.1589, 0.6211]], "relaxed_in": "r²SCAN+rVV10", "before_relaxation": {"source": "a measured one from the Crystallography Open Database", "space_group": "C2/c", "cell": {"a": 17.145, "b": 6.166, "c": 12.02, "beta": 98.61}, "sites": [["Zn", "4e", 0, 0.0457, 0.25], ["C", "8f", 0.0796, 0.4231, 0.3766], ["C", "8f", 0.1445, 0.4481, 0.9252], ["C", "8f", 0.1652, 0.1889, 0.3096], ["C", "8f", 0.2273, 0.3139, 0.3578], ["N", "8f", 0.0905, 0.2453, 0.3197], ["N", "8f", 0.133, 0.2688, 0.9848], ["N", "8f", 0.2183, 0.4959, 0.4146], ["H", "8f", 0.0287, 0.4646, 0.385], ["H", "8f", 0.0858, 0.221, 0.986], ["H", "8f", 0.1731, 0.192, 0.016], ["H", "8f", 0.1746, 0.0646, 0.2698], ["H", "8f", 0.2218, 0.2302, 0.6496], ["Cl", "8f", 0.0558, 0.1507, 0.6263]]}}, "values": {"formation_energy_eV_per_atom": -0.222, "energy_above_hull_meV_per_atom": 177, "cohesive_energy_eV_per_atom": 4.6, "band_gap_eV": 2.3, "gap_is_direct": true, "least_direct_gap_eV": 2.3, "density_g_per_cm3": 1.85, "volume_Å3_per_atom": 10.88, "magnetic_order": "none", "covalent_groups_of_non_metals_per_formula_unit": {"C4H5N3": 2}, "dimensions_of_bonding": 0, "is_polar": false, "nearest_neighbours_Å": {"N–H": 1.01, "C–H": 1.08, "C–N": 1.32, "Zn–N": 2.03, "Zn–Cl": 2.24}, "neighbours": {"Zn": "2 N at 2.03 Å (106° apart) and 2 Cl at 2.24 Å [ZnN₂Cl₂ tetrahedron, angles 102 to 118°]", "C1, C3 and C4": "1 H at 1.08 to 1.09 Å, 1 N at 1.32 to 1.35 Å and 1 C at 1.38 to 1.42 Å (N–C–C 120 to 123°)", "C2": "2 N at 1.34 and 1.35 Å and 1 C at 1.42 Å", "N1": "2 C at 1.32 and 1.35 Å (119° apart) and 1 Zn at 2.03 Å", "N2": "2 H at 1.01 and 1.02 Å (119° apart) and 1 C at 1.34 Å", "N3": "2 C at 1.33 and 1.35 Å (117° apart)", "H1, H4 and H5": "1 C at 1.08 to 1.09 Å", "H2": "1 N at 1.01 Å, facing 1 Cl at 2.46 Å (N–H···Cl 148°)", "H3": "1 N at 1.02 Å, facing 1 N at 2.04 Å (N–H···N 178°)", "Cl": "1 Zn at 2.24 Å"}, "lowest_mixture_of_other_formulas": [{"formula": "Zn(NH3)2Cl2", "space_group": "Ima2", "share_of_atoms": 0.407, "formation_energy_eV_per_atom": -0.771, "structure_is_by_analogy": true}, {"formula": "C3H6N6", "space_group": "P2_1/c", "share_of_atoms": 0.37, "formation_energy_eV_per_atom": -0.23}, {"formula": "C", "share_of_atoms": 0.222}], "energy_above_that_mixture_meV_per_atom": 177}, "measured": ["Measured at an unlisted temperature: a = 17.145 Å, b = 6.166 Å, c = 12.020 Å and β = 98.61° (Gao and Ng, Acta Crystallographica E, 2011; COD 2231358). The relaxed volume is 6.5% smaller. In the measured cell, the relaxed fractional coordinates put every atom but H within 0.09 Å of its measured place, and every H within 0.24 Å. A measured place of H is often rough, above all where it was found with X-rays, which hardly see H and put it too near the atom that it is bonded to."], "notes_on_the_results": {"notes": ["DFT reaches this structure both by itself and after a learned potential has taken the relaxation's first steps. No distortion of lower symmetry was looked for, except any that an order of spins or orbitals brings, so the crystal may be unstable against one.", "Its volume ends 6% smaller than in the measured structure from which it began. The calculation leaves out thermal and zero-point expansion.", "The strongest bonds, judged by their lengths, form separate ZnC₈N₆H₁₀Cl₂ groups, and the shortest contact between those is N–H at 2.04 Å. Between atoms other than H it is N–N at 3.06 Å.", "No moments survive from a start with parallel spins.", "The band gap is direct, at the zone-boundary point k = (1, 0, 0). Here k is in the reciprocal axes of the conventional cell."]}, "run_times": {"relaxation_and_ground_state": ["The learned potential PET-MAD, first guess at the structure, which DFT may not use (54 atoms): 34 s on 4 vCPUs (AMD EPYC).", "r²SCAN+rVV10 single point, 2 runs (54 atoms, 16 k-points, spin-polarised): 16 to 21 s each on 16 vCPUs (Intel Xeon).", "r²SCAN+rVV10 relaxation, 5 runs (54 atoms): from 8 s (72 k-points, 2 steps) to 33 s (16 k-points, 13 steps) on 16 vCPUs, summing to 84 s.", "r²SCAN+rVV10 single point with band energies, 3 runs (54 atoms, 16 k-points): from 5 s (bands at 10 k-points) to 34 s (bands at 56 k-points) on 16 vCPUs, summing to 62 s.", "Together these used 51 vCPU-minutes."]}}